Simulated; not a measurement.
{"formula": "La3Ag2Zn", "space_group": "P4/mmm", "property": "relaxed structure and formation energy", "method": {"name": "r²SCAN", "program": "dft", "known_error": "On alloys and other crystals with few anions or none in our tests, it missed measured formation enthalpies by 0.05 eV per atom and volumes by 1.5% on average. Its competing phases and elements may have used any of our builds. Put on one zero, their energies agreed within 0.13 meV per atom in nine of ten, but about one magnetic run in fifty ended in another state."}, "notes": ["A learned potential took the relaxation's first steps, and DFT finished it. No distortion of lower symmetry was looked for, except any that an order of spins or orbitals brings, so the crystal may be unstable against one.", "The hull is built from a list of measured and predicted phases of these elements, in the same method. Most of those were relaxed by a learned potential and then loosely by DFT, which in a few left the potential's cell as it was.", "In our tests the cohesive energies of 22 transition metals missed by 0.4 eV per atom on average, and a compound carries its elements' errors in proportion.", "The states at the Fermi level are averaged over about 0.1 eV.", "A label such as La1 counts that element's sites, in the structure's order.", "The formation energy is relative to double hcp La, fcc Ag and hcp Zn.", "Our list of phases has no other structure of this formula, so none was compared."], "values": {"formation_energy_eV_per_atom": -0.288, "energy_above_hull_meV_per_atom": 2, "cohesive_energy_eV_per_atom": 3.46, "band_gap_eV": 0.0, "states_at_fermi_level_per_eV_per_atom": 0.78, "unenhanced_sommerfeld_coefficient_mJ_per_K2_per_mol_of_atoms": 1.84, "density_g_per_cm3": 7.08, "volume_Å3_per_atom": 27.28, "magnetic_order": "none", "dimensions_of_bonding": 3, "is_polar": false, "nearest_neighbours_Å": {"La–Zn": 3.23, "La–Ag": 3.31}, "neighbours": {"La1": "8 Ag at 3.31 Å and 6 La (4 at 3.80 and 2 at 3.86 Å)", "La2": "4 Zn at 3.23 Å, 4 Ag at 3.31 Å and 6 La (1 at 3.59, 4 at 3.80 and 1 at 3.86 Å)", "Ag": "8 La at 3.31 Å", "Zn": "8 La at 3.23 Å [cube]"}, "shortest_distances_of_other_pairs_Å": {"Ag–Zn": 3.73, "Ag–Ag": 3.8, "Zn–Zn": 3.8}, "lowest_mixture_of_other_formulas": [{"formula": "La3AgZn2", "space_group": "P4/mmm", "share_of_atoms": 0.5, "formation_energy_eV_per_atom": -0.312, "structure_is_from": "Alexandria"}, {"formula": "LaAg", "space_group": "Pnma", "share_of_atoms": 0.5, "formation_energy_eV_per_atom": -0.268, "structure_is_by_analogy": true}], "energy_above_that_mixture_meV_per_atom": 2}, "structure": {"cell": {"a": 3.804, "c": 11.31}, "sites": [["La", "1a", 0, 0, 0], ["La", "2g", 0, 0, 0.3414], ["Ag", "2h", 0.5, 0.5, 0.1702], ["Zn", "1d", 0.5, 0.5, 0.5]], "relaxed_in": "r²SCAN", "before_relaxation": {"source": "a calculated one from the Alexandria database", "space_group": "P4/mmm", "cell": {"a": 3.812, "c": 11.36}, "sites": [["La", "1a", 0, 0, 0], ["La", "2g", 0, 0, 0.34], ["Ag", "2h", 0.5, 0.5, 0.1697], ["Zn", "1d", 0.5, 0.5, 0.5]]}}, "notes_on_the_results": {"notes": ["The relaxed crystal is itself among the listed phases, one from Alexandria.", "No lower state came from starting with parallel or opposed spins."]}, "run_times": {"relaxation_and_ground_state": ["The learned potential PET-MAD, first guess at the structure, which DFT may not use (6 atoms): 15 s on 4 vCPUs (AMD EPYC).", "r²SCAN single point, 16 runs: from 8 s (6 atoms, 300 k-points, light settings) to 46 s (12 atoms, 144 k-points, spin-polarised, light settings) on 4 vCPUs (AMD EPYC), summing to 5.9 min.", "r²SCAN single point (12 atoms, 144 k-points, spin-polarised, light settings): 16 s on 16 vCPUs (AMD EPYC).", "r²SCAN relaxation (6 atoms, 256 k-points, 5 steps): 18 s on 4 vCPUs (AMD EPYC).", "r²SCAN single point with band energies (6 atoms, 300 k-points, bands at 126 k-points): 16 s on 4 vCPUs (AMD EPYC).", "Together these used 31 vCPU-minutes."]}}